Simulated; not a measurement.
{"material": "Pt(111) on YF₃(010) (β-YF₃ structure)", "family": "metal films on oxides and halides", "design": {"metal": "Pt(111)", "substrate": "YF3(010)"}, "interface": "Pt(111) on YF₃(010) (β-YF₃ structure)", "metal_structure": "fcc", "model": "A clean film on a clean face, at 0 K. It is strained to a common cell with at least six of its atoms to a layer, and never to a smaller one or a multiple of that, even where the two lattices match, so it usually meets the face at many different sites. The work of adhesion is the work to part them, or twice the metal's surface energy if that is less. The contact angle follows from it by the Young–Dupré equation.", "method": "r²SCAN+rVV10 with PAW at 450 eV, in the DFT code. The learned potential PET-MAD searched for the face's reconstruction and the film's placing, and DFT relaxed the lowest that it found, with the ceramic's lower half held and the film's outer layers rigid. There is no dipole correction. Each material's crystal and surface energy, and an insulator's band edges, were calculated once beforehand, and aren't among this design's timed runs.", "check_against_measurements": {"summary": "The work of adhesion was compared with published wetting, mostly read at second hand (Harding 1970, Ogino 1973, Li 1992, Gladkikh 2015, and others). Nearly all is of liquid drops, whose works were divided by 0.78, the median ratio of the liquids' measured tensions to the calculated surface energies. On 46 pairs, changes were 0.73 J/m² off, against 0.84 for predicting none, but changes of substrate alone were no better than predicting none, and Fe, Co and Ni on silica came out about 1 J/m² too low. So the least change is supported only for a change of metal. A single contact angle, fitted to all pairs, does better, at 0.60. Pairs that reacted in the laboratory were left out, though some are allowed here, such as Ti on MgO. The angle was not scored, and the height and the barrier are unchecked. Three pairs that were found later, on Y₂O₃ and BaTiO₃, were missed by 0.4 to 0.6 J/m², and leave those figures nearly as they are. Only 16 of the listed crystals were compared, so the rest are unchecked, as are films of Sb, Bi and compounds.", "properties": {"work of adhesion": {"bar": "missed, with an error in a change of 0.73 J/m² where at most 0.45 was allowed, and 73% of signs right where 80% were needed", "least_change_taken_as_resolved": "0.8 J/m²"}}, "failed": {"a work of adhesion's change between two substrates": "an error in a change of 0.68 J/m², against a bar of 0.45 and 0.60 for predicting no change"}}, "known_limit": "The work to part is the strained film's, while the metal's surface energy is the unstrained one. The contact angle, the cap on the work of adhesion and any interface energy therefore mix the two, and may be biased where the strain changes the film's area by over 5%, as it does in this cell. The size of that bias wasn't calculated.", "work_of_adhesion_J_per_m2": 0.45, "work_to_part_J_per_m2": 0.45, "work_to_part_before_sides_relax_J_per_m2": 0.46, "work_to_part_by_PET_MAD_J_per_m2": 0.21, "contact_angle_degrees": 142, "metal_surface_energy_J_per_m2": 2.1, "ceramic_surface_energy_mean_of_both_faces_J_per_m2": 0.81, "first_layer_above_highest_ceramic_atom_angstrom": 2.53, "first_layer_to_nearest_ceramic_atom": {"Pt–F": {"least_angstrom": 2.56, "mean_angstrom": 3.0}, "Pt–Y": {"least_angstrom": 3.87, "mean_angstrom": 4.09}}, "in_the_top_angstrom_of_a_cell_of_the_bare_face": "2 F", "area_angstrom2": 110.7, "film_principal_strains": [0.059, 0.0439], "angle_as_laid_between_film_shortest_in_plane_bond_and_face_shortest_repeat_degrees": 0.0, "k_mesh": [3, 2, 1], "electron_barrier_with_HSE06_edges_eV": 4.64, "ceramic_HSE06_gap_on_its_mesh_eV": 10.32, "barrier_range_over_the_middle_atoms_eV": 0.05, "barrier_definition": "The bulk's HSE06 conduction edge, lined up on the electrostatic potential at the slab's middle atoms, less the slab's r²SCAN+rVV10 Fermi level. The range is the span of those atoms' line-ups. That span is between single sites of a thin, relaxed slab, and isn't the mean's error. In 173 test designs the innermost atoms alone moved the mean by at most about 0.25 eV.", "bulk_HSE06_and_r2SCAN_edges_seconds_on_16_CPUs": 31, "crystals": ["YF₃ is indexed in Pnma, with a = 6.364 Å, b = 6.838 Å, c = 4.347 Å, as DFT relaxed it. It started from the Crystallography Open Database's entry 4124705, which PET-MAD relaxed first."], "structure_relaxed_by_PET_MAD": {"cell_angstrom": [[-8.694, 0.0, 0.0], [-4.347, -12.729, 0.0], [0.0, 0.0, 32.867]], "elements": ["F", "F", "F", "F", "F", "F", "F", "F", "Y", "Y", "Y", "Y", "Y", "Y", "Y", "Y", "F", "F", "F", "F", "F", "F", "F", "F", "F", "F", "F", "F", "F", "F", "F", "F", "F", "F", "F", "F", "F", "F", "F", "F", "Y", "Y", "Y", "Y", "Y", "Y", "Y", "Y", "F", "F", "F", "F", "F", "F", "F", "F", "F", "F", "F", "F", "F", "F", "F", "F", "F", "F", "F", "F", "F", "F", "F", "F", "Y", "Y", "Y", "Y", "Y", "Y", "Y", "Y", "F", "F", "F", "F", "F", "F", "F", "F", "F", "F", "F", "F", "F", "F", "F", "F", "F", "F", "F", "F", "F", "F", "F", "F", "Y", "Y", "Y", "Y", "Y", "Y", "Y", "Y", "F", "F", "F", "F", "F", "F", "F", "F", "F", "F", "F", "F", "F", "F", "F", "F", "Pt", "Pt", "Pt", "Pt", "Pt", "Pt", "Pt", "Pt", "Pt", "Pt", "Pt", "Pt", "Pt", "Pt", "Pt", "Pt", "Pt", "Pt", "Pt", "Pt", "Pt", "Pt", "Pt", "Pt", "Pt", "Pt", "Pt", "Pt", "Pt", "Pt", "Pt", "Pt", "Pt", "Pt", "Pt", "Pt", "Pt", "Pt", "Pt", "Pt", "Pt", "Pt", "Pt", "Pt", "Pt", "Pt", "Pt", "Pt", "Pt", "Pt", "Pt", "Pt", "Pt", "Pt", "Pt", "Pt", "Pt", "Pt", "Pt", "Pt"], "positions_angstrom": [[-4.954, -5.353, 5.5], [-9.301, -5.353, 5.5], [-4.954, -11.718, 5.5], [-9.301, -11.718, 5.5], [-5.917, -2.171, 5.5], [-1.57, -2.171, 5.5], [-5.917, -8.535, 5.5], [-10.264, -8.535, 5.5], [-4.697, -0.802, 6.757], [-0.35, -0.802, 6.757], [-4.697, -7.166, 6.757], [-9.043, -7.166, 6.757], [-6.174, -3.984, 6.757], [-1.827, -3.984, 6.757], [-6.174, -10.348, 6.757], [-10.521, -10.348, 6.757], [-8.242, -3.046, 6.714], [-3.895, -3.046, 6.714], [-8.242, -9.41, 6.714], [-3.895, -9.41, 6.714], [-6.976, -6.228, 6.714], [-2.629, -6.228, 6.714], [-6.976, -12.593, 6.714], [-11.323, -12.593, 6.714], [-5.964, -2.129, 8.074], [-1.617, -2.129, 8.074], [-5.964, -8.493, 8.074], [-10.311, -8.493, 8.074], [-4.906, -5.311, 8.074], [-9.253, -5.311, 8.074], [-4.906, -11.675, 8.074], [-9.253, -11.675, 8.074], [-7.05, -4.226, 8.891], [-2.703, -4.226, 8.891], [-7.05, -10.59, 8.891], [-11.397, -10.59, 8.891], [-8.167, -1.043, 8.892], [-3.82, -1.043, 8.892], [-8.167, -7.408, 8.892], [-3.82, -7.408, 8.892], [-8.412, -5.533, 10.19], [-4.065, -5.533, 10.19], [-8.412, -11.898, 10.19], [-4.065, -11.898, 10.19], [-6.803, -2.351, 10.19], [-2.457, -2.351, 10.19], [-6.803, -8.716, 10.19], [-11.15, -8.716, 10.19], [-4.725, -3.322, 10.198], [-9.072, -3.322, 10.198], [-4.725, -9.686, 10.198], [-9.072, -9.686, 10.198], [-6.144, -0.14, 10.198], [-1.797, -0.14, 10.198], [-6.144, -6.504, 10.198], [-10.491, -6.504, 10.198], [-8.18, -1.056, 11.468], [-3.833, -1.056, 11.468], [-8.18, -7.421, 11.468], [-3.833, -7.421, 11.468], [-7.034, -4.238, 11.468], [-2.687, -4.238, 11.468], [-7.034, -10.603, 11.468], [-11.381, -10.603, 11.468], [-4.85, -5.317, 12.372], [-9.198, -5.317, 12.372], [-4.852, -11.683, 12.372], [-9.197, -11.682, 12.376], [-6.016, -2.136, 12.376], [-1.666, -2.136, 12.372], [-6.013, -8.503, 12.372], [-10.361, -8.503, 12.374], [-4.613, -0.853, 13.634], [-8.958, -0.852, 13.628], [-4.612, -7.217, 13.626], [-8.961, -7.216, 13.628], [-6.255, -4.036, 13.631], [-1.907, -4.034, 13.628], [-6.256, -10.401, 13.628], [-10.6, -10.4, 13.632], [-8.321, -3.062, 13.645], [-3.974, -3.06, 13.642], [-8.32, -9.426, 13.643], [-3.971, -9.427, 13.644], [-6.891, -6.247, 13.64], [-2.542, -6.247, 13.641], [-6.891, -12.611, 13.646], [-11.237, -12.609, 13.644], [-5.988, -2.16, 14.959], [-1.642, -2.153, 14.952], [-5.986, -8.524, 14.95], [-10.33, -8.526, 14.958], [-4.878, -5.342, 14.952], [-9.227, -5.34, 14.954], [-4.877, -11.7, 14.952], [-9.226, -11.705, 14.963], [-7.07, -4.252, 15.787], [-2.73, -4.243, 15.775], [-7.077, -10.613, 15.79], [-11.416, -10.617, 15.795], [-8.138, -1.059, 15.786], [-3.801, -1.066, 15.799], [-8.137, -7.429, 15.781], [-3.791, -7.43, 15.784], [-8.383, -5.568, 17.091], [-4.029, -5.565, 17.086], [-8.386, -11.924, 17.106], [-12.739, -11.925, 17.09], [-6.838, -2.383, 17.095], [-2.476, -2.382, 17.087], [-6.83, -8.743, 17.079], [-11.182, -8.744, 17.092], [-4.776, -3.337, 17.178], [-9.112, -3.329, 17.151], [-4.771, -9.689, 17.159], [-9.124, -9.704, 17.182], [-6.091, -0.156, 17.186], [-1.754, -0.144, 17.159], [-6.087, -6.515, 17.165], [-10.438, -6.524, 17.162], [-8.158, -1.037, 18.341], [-3.774, -1.047, 18.357], [-8.129, -7.419, 18.341], [-3.784, -7.414, 18.352], [-7.092, -4.233, 18.349], [-2.707, -4.229, 18.324], [-7.064, -10.586, 18.356], [-11.443, -10.59, 18.361], [-16.37, -8.324, 20.868], [-10.555, -8.357, 20.863], [-17.835, -10.947, 20.844], [-13.496, -8.344, 20.856], [-12.019, -10.925, 20.837], [-10.568, -13.481, 20.84], [-14.905, -10.914, 20.84], [-13.48, -13.471, 20.831], [-12.016, -15.973, 20.857], [-16.393, -13.453, 20.835], [-14.931, -15.968, 20.848], [-9.143, -5.773, 20.86], [-17.846, -15.992, 20.85], [-12.046, -5.766, 20.872], [-14.906, -5.782, 20.862], [-16.381, -6.648, 23.007], [-10.584, -6.665, 23.002], [-9.127, -9.223, 22.996], [-13.479, -6.659, 23.005], [-12.028, -9.212, 22.997], [-10.582, -11.766, 23.0], [-14.932, -9.203, 22.987], [-13.473, -11.747, 22.97], [-12.031, -14.305, 23.002], [-16.375, -11.767, 22.994], [-14.928, -14.286, 22.986], [-13.484, -16.835, 23.004], [-17.83, -14.3, 23.008], [-16.38, -16.835, 23.009], [-19.275, -16.839, 23.015], [-7.684, -4.97, 25.1], [-10.582, -4.97, 25.1], [-9.133, -7.516, 25.1], [-13.48, -4.97, 25.1], [-12.031, -7.516, 25.1], [-10.582, -10.062, 25.1], [-14.929, -7.516, 25.1], [-13.48, -10.062, 25.1], [-12.031, -12.608, 25.1], [-16.378, -10.062, 25.1], [-14.929, -12.608, 25.1], [-13.48, -15.153, 25.1], [-17.826, -12.608, 25.1], [-16.378, -15.153, 25.1], [-19.275, -15.153, 25.1], [-16.378, -8.365, 27.367], [-10.582, -8.365, 27.367], [-17.826, -10.91, 27.367], [-13.48, -8.365, 27.367], [-12.031, -10.91, 27.367], [-10.582, -13.456, 27.367], [-14.928, -10.91, 27.367], [-13.48, -13.456, 27.367], [-12.031, -16.002, 27.367], [-16.378, -13.456, 27.367], [-14.928, -16.002, 27.367], [-9.133, -5.819, 27.367], [-17.826, -16.002, 27.367], [-12.031, -5.819, 27.367], [-14.928, -5.819, 27.367]]}, "structure_relaxed_by_DFT": {"cell_angstrom": [[-8.694, 0.0, 0.0], [-4.347, -12.729, 0.0], [0.0, 0.0, 32.867]], "elements": ["F", "F", "F", "F", "F", "F", "F", "F", "Y", "Y", "Y", "Y", "Y", "Y", "Y", "Y", "F", "F", "F", "F", "F", "F", "F", "F", "F", "F", "F", "F", "F", "F", "F", "F", "F", "F", "F", "F", "F", "F", "F", "F", "Y", "Y", "Y", "Y", "Y", "Y", "Y", "Y", "F", "F", "F", "F", "F", "F", "F", "F", "F", "F", "F", "F", "F", "F", "F", "F", "F", "F", "F", "F", "F", "F", "F", "F", "Y", "Y", "Y", "Y", "Y", "Y", "Y", "Y", "F", "F", "F", "F", "F", "F", "F", "F", "F", "F", "F", "F", "F", "F", "F", "F", "F", "F", "F", "F", "F", "F", "F", "F", "Y", "Y", "Y", "Y", "Y", "Y", "Y", "Y", "F", "F", "F", "F", "F", "F", "F", "F", "F", "F", "F", "F", "F", "F", "F", "F", "Pt", "Pt", "Pt", "Pt", "Pt", "Pt", "Pt", "Pt", "Pt", "Pt", "Pt", "Pt", "Pt", "Pt", "Pt", "Pt", "Pt", "Pt", "Pt", "Pt", "Pt", "Pt", "Pt", "Pt", "Pt", "Pt", "Pt", "Pt", "Pt", "Pt", "Pt", "Pt", "Pt", "Pt", "Pt", "Pt", "Pt", "Pt", "Pt", "Pt", "Pt", "Pt", "Pt", "Pt", "Pt", "Pt", "Pt", "Pt", "Pt", "Pt", "Pt", "Pt", "Pt", "Pt", "Pt", "Pt", "Pt", "Pt", "Pt", "Pt"], "positions_angstrom": [[-4.954, -5.353, 5.5], [-9.301, -5.353, 5.5], [-4.954, -11.718, 5.5], [-9.301, -11.718, 5.5], [-5.917, -2.171, 5.5], [-1.57, -2.171, 5.5], [-5.917, -8.535, 5.5], [-10.264, -8.535, 5.5], [-4.697, -0.802, 6.757], [-0.35, -0.802, 6.757], [-4.697, -7.166, 6.757], [-9.043, -7.166, 6.757], [-6.174, -3.984, 6.757], [-1.827, -3.984, 6.757], [-6.174, -10.348, 6.757], [-10.521, -10.348, 6.757], [-8.242, -3.046, 6.714], [-3.895, -3.046, 6.714], [-8.242, -9.41, 6.714], [-3.895, -9.41, 6.714], [-6.976, -6.228, 6.714], [-2.629, -6.228, 6.714], [-6.976, -12.593, 6.714], [-11.323, -12.593, 6.714], [-5.964, -2.129, 8.074], [-1.617, -2.129, 8.074], [-5.964, -8.493, 8.074], [-10.311, -8.493, 8.074], [-4.906, -5.311, 8.074], [-9.253, -5.311, 8.074], [-4.906, -11.675, 8.074], [-9.253, -11.675, 8.074], [-7.05, -4.226, 8.891], [-2.703, -4.226, 8.891], [-7.05, -10.59, 8.891], [-11.397, -10.59, 8.891], [-8.167, -1.043, 8.892], [-3.82, -1.043, 8.892], [-8.167, -7.408, 8.892], [-3.82, -7.408, 8.892], [-8.412, -5.533, 10.19], [-4.065, -5.533, 10.19], [-8.412, -11.898, 10.19], [-4.065, -11.898, 10.19], [-6.803, -2.351, 10.19], [-2.457, -2.351, 10.19], [-6.803, -8.716, 10.19], [-11.15, -8.716, 10.19], [-4.725, -3.322, 10.198], [-9.072, -3.322, 10.198], [-4.725, -9.686, 10.198], [-9.072, -9.686, 10.198], [-6.144, -0.14, 10.198], [-1.797, -0.14, 10.198], [-6.144, -6.504, 10.198], [-10.491, -6.504, 10.198], [-8.18, -1.056, 11.468], [-3.833, -1.056, 11.468], [-8.18, -7.421, 11.468], [-3.833, -7.421, 11.468], [-7.034, -4.238, 11.468], [-2.687, -4.238, 11.468], [-7.034, -10.603, 11.468], [-11.381, -10.603, 11.468], [-4.856, -5.309, 12.341], [-9.201, -5.309, 12.343], [-4.859, -11.673, 12.337], [-9.201, -11.674, 12.343], [-6.014, -2.127, 12.342], [-1.665, -2.126, 12.338], [-6.01, -8.49, 12.339], [-10.361, -8.491, 12.344], [-4.626, -0.837, 13.613], [-8.975, -0.833, 13.605], [-4.623, -7.198, 13.611], [-8.975, -7.199, 13.615], [-6.245, -4.019, 13.613], [-1.894, -4.017, 13.611], [-6.244, -10.378, 13.607], [-10.588, -10.381, 13.615], [-8.321, -3.047, 13.608], [-3.971, -3.045, 13.604], [-8.319, -9.41, 13.603], [-3.969, -9.411, 13.609], [-6.899, -6.228, 13.606], [-2.548, -6.229, 13.605], [-6.899, -12.592, 13.61], [-11.244, -12.591, 13.603], [-5.988, -2.148, 14.917], [-1.645, -2.137, 14.911], [-5.987, -8.501, 14.91], [-10.33, -8.514, 14.927], [-4.882, -5.325, 14.916], [-9.231, -5.328, 14.924], [-4.879, -11.681, 14.906], [-9.229, -11.695, 14.921], [-7.078, -4.244, 15.735], [-2.74, -4.234, 15.721], [-7.087, -10.593, 15.722], [-11.414, -10.61, 15.743], [-8.13, -1.049, 15.715], [-3.804, -1.063, 15.746], [-8.137, -7.424, 15.733], [-3.784, -7.418, 15.727], [-8.378, -5.566, 17.059], [-4.028, -5.559, 17.046], [-8.372, -11.921, 17.048], [-12.737, -11.926, 17.029], [-6.849, -2.378, 17.043], [-2.486, -2.382, 17.041], [-6.827, -8.739, 17.038], [-11.191, -8.744, 17.06], [-4.782, -3.319, 17.112], [-9.126, -3.326, 17.07], [-4.771, -9.685, 17.068], [-9.133, -9.714, 17.122], [-6.083, -0.156, 17.118], [-1.75, -0.141, 17.058], [-6.096, -6.495, 17.094], [-10.436, -6.522, 17.102], [-8.177, -1.038, 18.248], [-3.742, -1.019, 18.304], [-8.123, -7.429, 18.27], [-3.814, -7.41, 18.259], [-7.102, -4.204, 18.279], [-2.714, -4.224, 18.251], [-7.032, -10.597, 18.257], [-11.474, -10.6, 18.297], [-16.383, -8.33, 20.839], [-10.561, -8.324, 20.858], [-17.839, -10.891, 20.847], [-13.515, -8.352, 20.835], [-12.032, -10.882, 20.815], [-10.571, -13.436, 20.842], [-14.912, -10.894, 20.818], [-13.497, -13.423, 20.822], [-12.036, -15.965, 20.836], [-16.386, -13.418, 20.807], [-14.918, -15.933, 20.836], [-9.157, -5.751, 20.854], [-17.845, -15.979, 20.845], [-12.04, -5.781, 20.856], [-14.905, -5.809, 20.845], [-16.381, -6.659, 22.963], [-10.586, -6.662, 22.972], [-9.122, -9.217, 22.969], [-13.476, -6.678, 22.968], [-12.034, -9.216, 22.961], [-10.594, -11.756, 22.966], [-14.938, -9.22, 22.961], [-13.474, -11.748, 22.954], [-12.035, -14.302, 22.958], [-16.371, -11.767, 22.96], [-14.935, -14.282, 22.96], [-13.481, -16.831, 22.97], [-17.818, -14.3, 22.965], [-16.375, -16.839, 22.961], [-19.28, -16.853, 22.965], [-7.685, -4.99, 25.022], [-10.583, -4.99, 25.022], [-9.134, -7.536, 25.022], [-13.481, -4.99, 25.022], [-12.032, -7.536, 25.022], [-10.583, -10.082, 25.022], [-14.93, -7.536, 25.022], [-13.481, -10.082, 25.022], [-12.032, -12.627, 25.022], [-16.379, -10.082, 25.022], [-14.93, -12.627, 25.022], [-13.481, -15.173, 25.022], [-17.828, -12.627, 25.022], [-16.379, -15.173, 25.022], [-19.277, -15.173, 25.022], [-16.379, -8.384, 27.288], [-10.583, -8.384, 27.288], [-17.828, -10.93, 27.288], [-13.481, -8.384, 27.288], [-12.032, -10.93, 27.288], [-10.583, -13.476, 27.288], [-14.93, -10.93, 27.288], [-13.481, -13.476, 27.288], [-12.032, -16.022, 27.288], [-16.379, -13.476, 27.288], [-14.93, -16.022, 27.288], [-9.134, -5.839, 27.288], [-17.828, -16.022, 27.288], [-12.032, -5.839, 27.288], [-14.93, -5.839, 27.288]]}, "run_times": ["search of a film's placings with PET-MAD (188 atoms): 60 s on 16 vCPUs (AMD EPYC).", "r²SCAN+rVV10 relaxation of a slab, 5 runs (60 to 188 atoms): 67 to 538 s each on 16 vCPUs (AMD EPYC, Intel Xeon).", "r²SCAN+rVV10 levels of a slab (188 atoms): 144 s on 16 vCPUs (AMD EPYC)."]}